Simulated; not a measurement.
{"material": "amorphous Zn₅₆Sn₂₄Ga₂₀ oxide", "nominal_atomic_percent": {"Ga": 8.55, "O": 57.26, "Sn": 10.26, "Zn": 23.93}, "how_its_cells_were_made": "The learned potential PET-MAD-S 1.6 cooled 6 melts of about 98 atoms (starting temperature 3200 to 3600 K) at 69 to 230 K/ps, with its pressure corrected to DFT's, to 45% of their starting temperature, and then to 300 K in a few ps. VASP, in r²SCAN+rVV10 without spin, then relaxed each glass's atoms and volume at 0 K. Springs kept the hot anions from pairing. So fast a quench leaves more disorder than a real glass has, and the composition may really crystallise or unmix.", "cell": "Number 2 of 6. One cell's values scatter about the glass's.", "atoms_in_the_cell": {"Ga": 8, "O": 55, "Sn": 10, "Zn": 23}, "structure": {"method": "A learned potential's quench, last relaxed in r²SCAN+rVV10 by our DFT code.", "cubic_cell_side_angstrom": 10.454, "positions_angstrom": {"Ga": [[9.19, 8.29, 10.08], [6.13, 1.03, 9.89], [3.81, 7.38, 8.58], [6.03, 3.68, 0.8], [8.87, 7.9, 2.39], [5.9, 6.0, 3.29], [1.22, 9.31, 8.38], [6.76, 0.43, 5.51]], "O": [[0.15, 7.87, 8.86], [0.36, 0.13, 7.38], [9.6, 4.15, 2.38], [5.35, 7.3, 4.8], [1.86, 9.97, 9.96], [5.42, 7.05, 7.75], [5.84, 9.67, 9.58], [2.8, 5.92, 5.94], [0.17, 4.74, 10.28], [8.5, 0.44, 6.18], [5.03, 7.14, 2.14], [7.96, 5.25, 8.19], [7.47, 1.55, 3.9], [0.62, 1.63, 4.66], [6.42, 9.63, 4.14], [9.99, 1.5, 2.21], [4.9, 4.78, 4.44], [4.71, 9.84, 1.9], [9.96, 5.06, 5.14], [4.04, 7.86, 10.31], [7.48, 4.13, 5.32], [3.59, 10.06, 5.17], [7.29, 7.46, 9.78], [6.47, 4.26, 2.54], [7.09, 1.73, 8.44], [0.6, 5.12, 7.49], [1.93, 6.67, 0.91], [1.82, 4.41, 2.79], [7.42, 8.84, 1.75], [1.81, 9.82, 2.27], [8.52, 9.6, 8.84], [2.17, 1.79, 0.89], [7.24, 1.18, 0.92], [0.81, 8.22, 5.68], [9.75, 2.73, 7.44], [2.8, 7.85, 3.85], [4.79, 4.34, 7.47], [2.64, 3.15, 5.73], [1.97, 2.77, 8.33], [7.69, 6.68, 3.48], [5.23, 5.14, 0.02], [4.92, 2.26, 0.29], [4.35, 1.2, 8.36], [9.95, 9.2, 1.03], [9.47, 9.33, 3.89], [5.54, 1.85, 5.75], [7.69, 3.73, 0.06], [4.42, 2.18, 3.36], [5.99, 9.71, 6.79], [9.95, 1.5, 9.9], [8.18, 7.88, 6.58], [9.26, 6.72, 0.84], [0.02, 7.04, 3.08], [2.89, 8.7, 7.64], [2.85, 5.84, 8.83]], "Sn": [[0.95, 8.7, 3.67], [0.47, 5.54, 1.73], [4.54, 8.88, 3.69], [6.09, 3.06, 4.18], [8.98, 4.44, 6.73], [8.95, 0.98, 8.14], [2.67, 4.4, 7.37], [0.62, 0.45, 0.9], [6.94, 8.54, 8.06], [5.84, 8.38, 0.67]], "Zn": [[7.23, 7.95, 4.96], [4.19, 10.25, 7.13], [5.52, 2.55, 7.56], [2.82, 7.98, 5.81], [9.37, 0.93, 4.1], [3.06, 1.72, 9.63], [0.69, 6.3, 5.89], [8.58, 5.33, 10.11], [0.35, 3.15, 9.3], [0.62, 2.92, 3.22], [1.0, 1.95, 6.5], [0.93, 6.17, 9.19], [9.58, 9.2, 6.13], [7.01, 0.18, 2.48], [3.52, 1.56, 4.97], [6.08, 5.33, 8.74], [2.95, 4.57, 4.28], [8.58, 4.94, 3.77], [2.44, 8.59, 0.83], [8.73, 2.48, 1.09], [4.98, 5.86, 6.1], [3.67, 5.96, 0.66], [3.86, 1.31, 1.77]]}}, "density": {"method": "The volume that VASP's r²SCAN+rVV10 gave after the learned potential's quench.", "known_error": "It was 4% from the measured density (root mean square) in 45 oxide glasses and dense films.", "g_per_cm3": 6.0}, "thermal_conductivity": {"method": "Calculated by the harmonic theory of Allen and Feldman, in r²SCAN+rVV10 without spin, by our plane-wave PAW DFT code. That relaxed the cell's atoms again at its volume, to 0.003 eV/Å, and found its force constants by perturbation theory, at 500 eV and Γ. They were interpolated to 4×4×4 wavevectors, with the long-ranged forces of the Born charges. A mode's diffusivity sums its couplings to the others by the heat flux, and we gave that sum's delta function a Gaussian's standard deviation of 1.1 meV, which is four spacings of the lower half of the modes. The modes have Bose–Einstein statistics, and the structure is frozen at every temperature. Anharmonicity, the long free paths of sound waves, any electrons' heat and a film's interfaces are left out.", "known_error": "It usually reads low, and it failed its check on films. For about 55 bulk oxide glasses at room temperature, it gave a median 0.8 of the measured value, and 0.65 to 1.1 for eight in ten. About a quarter of those were measured as diffusivities, which we multiplied by our own heat capacities. For 19 oxide and nitride films the median was 0.8 too, but that range was 0.5 to 1.6, and it predicted the changes between one laboratory's films no better than assuming none. In–Zn and In–Ga–Zn oxides read 0.45 to 0.75, and no oxide of Hf or Zr could be checked. Other temperatures are nearly unchecked, and the cold values can be much lower still, as Si₃N₄'s was at 100 K.", "at_300_k_w_per_m_k": 0.834, "along_x_y_and_z_at_300_k_w_per_m_k": [0.827, 0.816, 0.858], "by_temperature_w_per_m_k": {"100 K": 0.466, "150 K": 0.616, "200 K": 0.717, "250 K": 0.786, "300 K": 0.834, "400 K": 0.891, "500 K": 0.923, "600 K": 0.941}}, "dielectric_response": {"method": "Perturbation theory in r²SCAN+rVV10 by our DFT code, on a shifted 2×2×2 mesh, with the ions' part from the harmonic modes at Γ. One soft mode can dominate that part in a cell.", "known_error": "These weren't themselves checked against measurements. In 356 oxide cells both constants were a median 2% above those of a method in VASP, whose static constant erred by about 25% against measured oxides. That one was 1.6 to 1.8 times too high for five of nine films with much La or Zr, and only 0.4 to 0.6 of the four highest measured constants, those of Nb₂O₅, SrTa₂O₆, LaLuO₃ and a bismuth borate.", "electronic_dielectric_constant": 4.16, "static_dielectric_constant": 21.1, "mean_born_charges_e": {"Ga": 2.99, "O": -2.06, "Sn": 3.99, "Zn": 2.16}}, "notes_on_the_results": {"remarks": ["1 of the 6 melts showed Bragg peaks at first, and ended amorphous only when cooled again, faster."]}, "run_times": ["r²SCAN+rVV10 relaxation, perturbation theory with a field and Allen–Feldman sums in our DFT code (96 atoms): 733 s on 16 vCPUs (AMD EPYC)."]}